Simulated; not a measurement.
{"formula": "SrGa2Se4", "space_group": "Cccm", "property": "surface energy and band edges", "of": {"face": "(0 0 1)", "termination": "half a plane of Sr, with Se at 0.88 Å beneath it as cut"}, "method": {"name": "r²SCAN+rVV10 on a slab, with HSE06 for the band edges that are marked so", "program": "dft", "known_error": "In our tests on ten faces, ionisation energies were on average 0.4 eV off in HSE06 and 0.8 in r²SCAN, and up to 1.1 and 1.7 too low (MgO), and seven faces' affinities 0.3 and 0.4 eV off on average, and up to 0.9 and 1.2; the surface energy is untested."}, "notes": ["The cut leaves half of one plane on each side, and a face that ends in a whole plane can have very different values.", "The cut breaks 11.8 Sr–Se (3.22 to 3.26 Å) bonds per nm², for the two new faces together.", "The slab is bare and stoichiometric. A learned potential (PET-OMat) chose its cut and starting positions, from which r²SCAN+rVV10 relaxed it, with its middle held. A reconstruction may have been missed.", "The remaining notes are on the crystal's structure and ground state.", "The gap in r²SCAN+rVV10 is typically 20 to 30% too narrow, by our tests."], "caution": "The crystal's structure or ground state is in some doubt; see the notes after the results.", "values": {"surface_energy_J_per_m2": 0.57, "ionisation_energy_eV": 4.46, "electron_affinity_eV": 2.28, "ionisation_energy_hse06_eV": 4.74, "electron_affinity_hse06_eV": 1.97, "gap_at_face_eV": 2.18, "tensile_surface_stress_averaged_over_directions_N_per_m": -0.2, "outer_atoms_move_out_from_slab_middle_A": {"Sr": -0.61}}, "structure": {"cell": {"a": 6.26, "b": 10.871, "c": 10.921}, "sites": [["Sr", "4a", 0, 0, 0.25], ["Ga", "8l", 0.0013, 0.2605, 0], ["Se", "8k", 0.25, 0.25, 0.1693], ["Se", "8l", 0.2352, 0.9189, 0]], "relaxed_in": "r²SCAN+rVV10", "starting_structure": "a calculated one from the Materials Project", "slab": {"atoms": 56, "thickness_A": 21.8, "surface_cell": {"a": 6.26, "b": 10.87, "gamma": 90.0}}}, "ground_state": {"method": "r²SCAN+rVV10", "program": "dft", "energy_above_hull_meV_per_atom": 5, "magnetic_order": "none"}, "notes_on_the_results": {"notes": ["The remaining notes are on the crystal's structure and ground state.", "The crystal lies 5 meV per atom above another structure of this formula, one from OQMD in space group Fddd."]}, "run_times": {"this_property": ["The learned potential PET-OMat, first guess at the structure, which DFT may not use (14 atoms): 17 s on 4 vCPUs (AMD EPYC).", "The learned potential PET-OMat, screening and relaxations of candidate slabs, 3 runs (at most 128 atoms): from 32 s (1 face) to 3.9 min (12 faces) on 16 vCPUs, summing to 5.6 min.", "r²SCAN+rVV10 relaxation in a fixed cell, 6 runs (cell with vacuum): from 26 s (28 atoms, 6 k-points, 6 steps) to 2.6 min (84 atoms, 4 k-points, 5 steps) on 16 vCPUs (AMD EPYC), summing to 7.3 min.", "r²SCAN+rVV10 single point, 7 runs: from 13 s (28 atoms, 20 k-points) to 78 s (84 atoms, 4 k-points, cell with vacuum) on 16 vCPUs (AMD EPYC), summing to 4.7 min.", "r²SCAN+rVV10 single point, 5 runs: from 21 s (14 atoms, 56 k-points) to 63 s (28 atoms, 8 k-points, cell with vacuum) on 4 vCPUs (AMD EPYC), summing to 3.5 min.", "r²SCAN+rVV10 single point with band energies, 3 runs (cell with vacuum): from 81 s (56 atoms, 8 k-points, bands at 14 k-points) to 3.6 min (84 atoms, 4 k-points, bands at 12 k-points) on 16 vCPUs (AMD EPYC), summing to 6.9 min.", "r²SCAN+rVV10 single point with band energies, 2 runs (14 atoms, bands at 1 k-point): 12 s (24 k-points) and 13 s (32 k-points) on 4 vCPUs (AMD EPYC).", "HSE06 single point with band energies (14 atoms, 32 k-points, bands at 2 k-points): 34 s on 16 vCPUs (AMD EPYC).", "HSE06 single point, 3 runs (cell with vacuum): from 11 min (28 atoms, 4 k-points) to 51 min (42 atoms, 2 k-points) on 16 vCPUs (AMD EPYC), summing to 1.8 h.", "Together these used 35 vCPU-hours.", "These runs were for 3 cuts of its faces together."]}}